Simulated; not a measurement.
{"formula": "CuCd(SeO3)2", "space_group": "P2_1/c", "property": "relaxed structure and ground state", "method": {"name": "PBE", "program": "dft", "in_general": "The crystal is relaxed with density functional theory in a plane-wave PAW code, using PBE, a GGA functional, with spin. DFT starts from a learned potential's guess (PET-MAD or PET-OMat) where that lies near the starting structure, and from the starting structure too where the guess goes far. A few collinear magnetic orders are tried wherever a moment survives, and the relaxation keeps the starting symmetry unless such an order lowers it. All this is at 0 K, for perfectly ordered crystals, without zero-point energy, spin–orbit coupling, a Hubbard U or long-range dispersion forces."}, "caution": "Some of these results are doubtful; see the notes after them.", "structure": {"cell": {"a": 7.372, "b": 11.857, "c": 7.428, "beta": 95.86}, "sites": [["Cu", "4e", 0.1905, 0.1009, 0.4861], ["Cd", "4e", 0.2472, 0.0284, 0.0123], ["Se", "4e", 0.0533, 0.7141, 0.7214], ["Se", "4e", 0.4352, 0.5975, 0.1914], ["O", "4e", 0.0359, 0.6396, 0.9182], ["O", "4e", 0.0305, 0.6087, 0.557], ["O", "4e", 0.1588, 0.2228, 0.3091], ["O", "4e", 0.2811, 0.0138, 0.701], ["O", "4e", 0.359, 0.0263, 0.3307], ["O", "4e", 0.468, 0.6196, 0.4203]], "relaxed_in": "PBE", "starting_structure": "a measured one from the Crystallography Open Database", "before_relaxation": {"space_group": "P2_1/c", "cell": {"a": 7.515, "b": 10.394, "c": 7.257, "beta": 94.4}, "sites": [["Cu", "4e", 0.1835, 0.0819, 0.4769], ["Cd", "4e", 0.2396, 0.0497, 0.0134], ["Se", "4e", 0.0676, 0.7201, 0.7462], ["Se", "4e", 0.4468, 0.6071, 0.1975], ["O", "4e", 0.0433, 0.6198, 0.9278], ["O", "4e", 0.0477, 0.6139, 0.5687], ["O", "4e", 0.139, 0.2109, 0.2787], ["O", "4e", 0.2882, 0.011, 0.7123], ["O", "4e", 0.3685, 0.0144, 0.3305], ["O", "4e", 0.4866, 0.6382, 0.424]]}}, "values": {"volume_Å3_per_atom": 16.15, "density_g_per_cm3": 4.42, "formation_energy_eV_per_atom": -0.833, "band_gap_eV": 1.02, "least_direct_gap_eV": 1.02, "magnetic_order": "antiferromagnetic", "net_spin_moment_μB_per_formula_unit": 0.0, "largest_atomic_spin_moment_μB": 0.59}, "measured": ["Measured at an unlisted temperature: a = 7.515 Å, b = 10.394 Å, c = 7.257 Å and β = 94.40° (Cao et al., Dalton Transactions, 2015; COD 7035127). The relaxed volume is 14.3% larger. In the measured cell, the relaxed fractional coordinates put every atom within 0.29 Å of its measured place."], "notes_on_the_results": {"notes": ["Relaxed CuCd(SeO₃)₂: space group P2_1/c, 40 atoms in the primitive cell, 16.15 Å³ per atom, 4.42 g/cm³", "Neighbours: Cu has 4 O at 1.93 to 1.99 Å [CuO₄, with angles of 89 to 161°]. Cd has 6 O at 2.27 to 2.53 Å. Se1 and Se2 have 3 O at 1.71 to 1.76 Å [SeO₃ trigonal pyramid]. O1 and O3 have 1 Se at 1.72 to 1.73 Å and 1 Cu at 1.93 to 1.95 Å (Se–O–Cu 117 to 125°). O2 and O6 have 1 Se at 1.71 to 1.74 Å and 2 Cd at 2.27 to 2.53 Å. O4 and O5 have 1 Se at 1.75 to 1.76 Å, 1 Cu at 1.96 to 1.99 Å (Se–O–Cu 116 to 122°) and 1 Cd at 2.36 to 2.42 Å. The shortest Cu–Cd distance is 3.69 Å, Cd–Cd 3.69 Å and Cu–Cu 3.71 Å.", "Formation energy: −0.833 eV per atom, from fcc Cu (space group Fm-3m), hcp Cd (space group P6_3/mmc), trigonal Se (space group P3_121) and O₂ molecules.", "Magnetism: antiferromagnetic, with no net moment. Spins are opposed in all of the Cu–Cu pairs at 3.71 Å and in 1/3 at 5.13 Å. The spins form alternating (100) layers, 2.8 to 4.5 Å apart. The moments within atomic spheres, whose radii are about 0.4 of each atom's shortest bond and so grow with it, are Cu ±0.59, O1 ±0.09, O3 ±0.09, O4 ±0.05, O5 ±0.07 μB.", "This is the lowest state found from 19 collinear starts. On the structure relaxed from parallel spins, rougher runs with fewer k-points give the states these energies in meV per Cu, by the share of Cu–Cu pairs that are opposed: none at 3.71 Å and 1/3 at 5.13 Å, −2.9; this order (all at 3.71 Å and 1/3 at 5.13 Å), −2.8; none at 3.71 Å and 2/3 at 5.13 Å, −0.6; all at 3.71 Å and 2/3 at 5.13 Å, −0.6; parallel, 0. With the full k-points, and relaxed only where that promised a gain, this state lies 2.8 meV per Cu below parallel spins. Relaxing this order promised next to no gain, so its structure is the one to which the parallel start relaxed. The order that is lowest in the list has no final run to set against this one, so the pattern of the opposed spins is in doubt. The list leaves out further states, from +0.2 up.", "Band gap (PBE): 1.02 eV, direct, at the zone-boundary point k = (0.5, 0.5, 0). Here k is in the reciprocal axes of the conventional cell."], "on_the_method": {"caveats": ["Relaxing this order promised next to no gain, so its structure is the one to which the parallel start relaxed. The order that is lowest in the list has no final run to set against this one, so the pattern of the opposed spins is in doubt."]}}, "run_times": {"this_calculation": ["The learned potential PET-MAD, first guess at the structure, which DFT may not use (40 atoms): 17 s on 4 vCPUs (AMD EPYC).", "PBE single point, 25 runs (spin-polarised): from 10 s (40 atoms, 24 k-points, light settings) to 60 s (80 atoms, 12 k-points, light settings) on 16 vCPUs, summing to 9.2 min.", "PBE single point (40 atoms, 24 k-points, light settings): 18 s on 4 vCPUs (AMD EPYC).", "PBE relaxation, 4 runs (spin-polarised): from 21 s (40 atoms, 36 k-points, 2 steps) to 2.2 min (40 atoms, 36 k-points, 10 steps) on 16 vCPUs, summing to 5.5 min.", "PBE single point with band energies, 2 runs (40 atoms, 60 k-points, spin-polarised): 80 s (bands at 27 k-points) and 1.9 min (bands at 69 k-points) on 16 vCPUs (AMD EPYC).", "Together these used 4.8 vCPU-hours."]}}